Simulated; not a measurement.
{"formula": "Tm(OH)2Cl", "space_group": "Pnma", "property": "Bader charges", "method": {"name": "r²SCAN+rVV10, with Bader's analysis of the density", "program": "our DFT code", "known_error": "In our tests on ten compounds of lanthanides with 4f in the core, our DFT code's charge on the lanthanide was 0.03 to 0.08 e higher than VASP's, and no other element's differed by more."}, "notes": ["A Bader charge is not an oxidation state: in a salt it's usually smaller, and in an alloy it also counts how the atoms share the space.", "Our own script averages the atoms' charges, and gives any maximum of the density on a bond between two like atoms of a non-metal or metalloid to those atoms.", "The remaining notes are on the crystal's structure and ground state.", "Tm is calculated as trivalent, with its 4f electrons held in the core, so their moment and levels are left out. Its PAW file is pslibrary's, regenerated with an added f projector that was set by agreement with VASP.", "Tm's empty 4f level may really lie below the conduction band, and narrow the gap.", "The gap in r²SCAN+rVV10 is usually too narrow, unless a real 4f level lies inside it."], "values": {"mean_charges_e": {"Tm": 2.25, "O": -1.33, "H": 0.59, "Cl": -0.77}, "mean_basin_volumes_Å3": {"Tm": 12.2, "O": 12.6, "H": 2.0, "Cl": 25.7}}, "structure": {"cell": {"a": 12.533, "b": 3.511, "c": 6.114}, "sites": [["Tm", "4c", 0.054, 0.25, 0.2495], ["O", "4c", 0.0464, 0.25, 0.6309], ["O", "4c", 0.4197, 0.25, 0.5006], ["H", "4c", 0.1176, 0.25, 0.6928], ["H", "4c", 0.3463, 0.25, 0.4506], ["Cl", "4c", 0.2866, 0.25, 0.8913]], "relaxed_in": "r²SCAN+rVV10", "starting_structure": "a measured one from the Crystallography Open Database"}, "ground_state": {"method": "r²SCAN+rVV10", "program": "our DFT code", "energy_above_hull_meV_per_atom": 0, "magnetic_order_without_4f_moments": "none"}, "run_times": {"this_property": ["Our DFT code, r²SCAN+rVV10 single point with Bader charges (24 atoms, 162 k-points): 21 s on 16 vCPUs (AMD EPYC)."]}}